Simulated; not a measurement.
{"material": "amorphous GeO₂", "defect": "interstitial Cu", "method": "These results are calculated by density functional theory, in the hybrid HSE06 unless a key names another functional. The film is modelled by 6 periodic cells, with no surface, which were chosen from 11 for a low energy and a wide gap. First the learned potential PET-MAD-S 1.6 quenched them from the melt at about 60 K/ps, with springs to keep hot anions from pairing. r²SCAN then aged each by keeping whichever of over 100 local disturbances lowered it, and r²SCAN+rVV10 relaxed it to zero stress. Plain r²SCAN then relaxed its atoms once more. Each site is a random hollow of a cell. The film only relaxes about the defect, and isn't melted or annealed with it, so an impurity that was there during growth may be bonded otherwise. The search can move the defect by a bond or more, and to another place at each charge. Our plane-wave PAW DFT code relaxed each charge at fixed volume and spin, first in r²SCAN (500 eV) from distorted starts and from the neighbouring charges' structures, and then in HSE06 (450 eV) from the best of those, at the k-point (¼, ¼, ¼), with Γ too for the band edges. Spin–orbit coupling and zero-point motion are left out. Charged cells have Kumagai and Oba's correction, and vertical levels that of Gake et al., both in our own code, with the film's dielectric constants from perturbation theory in r²SCAN, at Γ in one to three of its cells.", "known_error": "In our tests, mostly on vacancies, H and main-group guests in oxides and nitrides, a site's thermodynamic level in HSE06 moved by 0.05 eV in VASP at the same structures (root mean square), by 0.2 in a cell four times as large, and by 0.2 with 60% more starts, which moved a mean of six sites by 0.1. Most hardly moved, and a few by 1 eV or more. Those starts moved HSE06's vertical levels by 0.4 eV, and formation energies in both HSE06 and r²SCAN by 0.2, apart from two sites in Si₃N₄. Where we compared them, HSE06's gaps of such cells lay from about 1.5 eV under measured ones (SiO₂ and AlN) to about 1 over (Nb₂O₅), so whether a level near an edge is in a real film's gap isn't settled.", "check_against_measurements": "In HSE06, eleven vertical levels in amorphous oxides were 0.9 eV from measured absorption, photoemission and detrapping energies (root mean square), which misses our bar of 0.6, though an absorption also has the attraction that these leave out. The error in a change was 1.2 eV, against 2.1 for predicting none. HSE06's thermodynamic levels in two silicate glasses failed against redox potentials in melts: under 80% of pairs were in order, and changes were worse than predicting none. A melt compensates each charge and these cells don't, and the errors follow the defect's charge, by about 1 eV for each unit.", "definitions": "A level is the Fermi level at which two relaxed charges are equal in energy, whatever barrier lies between them. A vertical level keeps the atoms of its first charge, and has no attraction between electron and hole. Each method's edges are its own highest filled and lowest empty levels of the same cell with nothing added. They can be tail states, and they and the film's own traps can lie on the miscoordinated atoms that a fast quench leaves. U is the level at which a charge gains an electron less that at which it loses one. It is given only at sites where every carrier is on or beside the defect, and the spin on the Cu changes in both steps with no bond between anions made or broken, so its mean needn't be the difference of the mean levels. A carrier counts as spread if under about half of it lies in a sphere of 15 atoms' volume. So small a cell can't hold a shallow, hydrogen-like state. A state with no unpaired electron is spin-restricted. Each method has its own state of each charge, which is the lowest that it found, except that one with a spread carrier has to be 0.7 eV lower to count, and one with a carrier trapped elsewhere 0.5 eV. Charges that weren't tried can be lower, as the film itself can trap further carriers. A bond is any contact within 0.45 Å of the covalent radii's sum that no third atom bridges at over 80°. Formation energies have the Fermi level at the method's own valence edge, and exchange atoms with fcc Cu. They leave out what the glass itself gained, where undoing the defect shows a gain. If the Cu held all the change, its formal valence would be the charge. An atom's spin or share is that in its Voronoi cell.", "charges_tried": ["+2", "+1", "0", "−1"], "charges_left_out_as_too_large_for_the_cell": ["+3"], "site": "5 of 6", "place_angstrom": [6.36, 4.36, 1.72], "the_host_cells_atoms_by_number_of_bonds_in_r2scan": {"Ge": {"4": 36}, "O": {"2": 72}}, "structure_before_relaxing_made_from_the_r2scan_host": {"lattice_angstrom": [[12.326, -0.205, -0.277], [-0.206, 11.805, -0.128], [-0.279, -0.127, 11.4]], "positions_angstrom": {"Ge1": [4.34, 6.1, 3.84], "Ge2": [3.3, 0.14, 9.24], "Ge3": [2.19, 4.35, 8.9], "Ge4": [5.08, 2.06, 2.57], "Ge5": [4.16, 5.97, 7.0], "Ge6": [8.89, 7.92, 3.61], "Ge7": [11.45, 9.47, 8.55], "Ge8": [5.05, 1.23, 6.77], "Ge9": [4.36, 2.43, 10.8], "Ge10": [7.1, 5.72, 4.65], "Ge11": [1.97, 9.57, 7.82], "Ge12": [6.59, 3.94, 7.17], "Ge13": [1.63, 4.59, 3.51], "Ge14": [11.07, 9.94, 3.8], "Ge15": [8.91, 7.89, 9.43], "Ge16": [0.25, 2.47, 1.56], "Ge17": [8.96, 4.91, 8.85], "Ge18": [4.72, 11.15, 3.91], "Ge19": [4.97, 8.71, 7.75], "Ge20": [1.49, 6.27, 11.2], "Ge21": [6.52, 8.93, 5.05], "Ge22": [4.21, 7.78, 1.2], "Ge23": [-0.07, 11.8, -0.16], "Ge24": [9.91, 2.14, 8.42], "Ge25": [1.78, 11.07, 4.94], "Ge26": [0.57, 1.84, 8.25], "Ge27": [-0.16, 6.57, 2.27], "Ge28": [1.33, 9.04, 0.97], "Ge29": [6.85, 10.15, 9.62], "Ge30": [10.08, 4.5, 0.68], "Ge31": [7.22, 1.48, 10.13], "Ge32": [10.77, -0.15, 6.56], "Ge33": [2.85, 2.35, 4.96], "Ge34": [10.52, 0.23, 1.87], "Ge35": [8.05, 2.21, 1.78], "Ge36": [7.4, 8.48, 0.58], "O37": [3.23, 10.33, 4.32], "O38": [3.37, 3.57, 9.93], "O39": [3.03, 5.42, 2.92], "O40": [0.95, 1.52, 0.26], "O41": [9.11, 6.57, 8.31], "O42": [0.83, 5.72, 1.1], "O43": [0.9, 7.92, 10.92], "O44": [11.26, 3.22, 0.68], "O45": [4.82, 0.31, 2.57], "O46": [10.51, 10.1, 7.22], "O47": [8.13, 7.38, 10.91], "O48": [8.25, 8.95, 4.89], "O49": [11.92, 1.11, 2.44], "O50": [7.26, 4.5, 8.68], "O51": [7.61, 4.64, 5.91], "O52": [4.96, 4.43, 6.87], "O53": [0.27, 5.69, 3.72], "O54": [1.84, 3.76, 5.03], "O55": [7.19, -0.01, 9.24], "O56": [3.48, 6.52, 0.2], "O57": [4.59, 0.12, 8.04], "O58": [5.86, 2.55, 9.88], "O59": [3.05, 9.11, 1.33], "O60": [0.45, 8.76, 8.11], "O61": [2.81, 5.73, 8.04], "O62": [5.49, 0.42, 5.3], "O63": [8.57, 6.21, 3.86], "O64": [5.26, 9.51, 9.26], "O65": [1.95, 0.91, 4.52], "O66": [11.51, 1.82, 9.05], "O67": [6.77, 2.4, 2.94], "O68": [8.04, 8.41, 2.18], "O69": [6.19, 7.2, 5.11], "O70": [1.93, 1.17, 9.05], "O71": [0.47, 10.14, 4.3], "O72": [5.85, 9.59, 6.51], "O73": [3.6, 6.4, 5.4], "O74": [4.69, 7.49, 2.85], "O75": [10.52, 8.55, 9.69], "O76": [5.76, 5.04, 3.75], "O77": [10.76, 0.04, 0.12], "O78": [9.85, 3.79, 7.83], "O79": [0.74, 10.65, 0.89], "O80": [4.7, 2.92, 1.1], "O81": [6.48, 2.19, 7.13], "O82": [3.96, 0.72, 10.73], "O83": [5.35, 7.01, 7.78], "O84": [0.32, 8.25, 2.21], "O85": [8.77, 2.19, 9.74], "O86": [7.5, 10.12, -0.07], "O87": [5.73, 8.04, 0.39], "O88": [-0.04, 0.96, 6.87], "O89": [5.91, 9.89, 3.72], "O90": [9.18, 1.11, 2.51], "O91": [10.6, 8.24, 3.83], "O92": [9.54, 0.94, 7.18], "O93": [7.43, 1.29, 0.43], "O94": [7.95, 9.15, 8.67], "O95": [2.52, 10.31, 9.31], "O96": [3.27, 8.54, 7.31], "O97": [9.59, 4.95, 10.46], "O98": [1.19, 3.42, 7.83], "O99": [1.78, 10.89, 6.68], "O100": [1.07, 5.17, 9.96], "O101": [1.54, 3.29, 2.34], "O102": [10.51, 5.95, 1.6], "O103": [3.54, 2.09, 6.54], "O104": [10.4, 10.38, 2.26], "O105": [-0.26, 11.12, 9.6], "O106": [10.32, 11.2, 4.77], "O107": [8.61, 3.82, 1.36], "O108": [4.12, 2.75, 3.84], "Cu109": [6.36, 4.36, 1.72]}}, "gap_in_hse06_ev": 5.19, "gap_in_r2scan_ev": 3.9, "levels": [{"charges": "+2/+1", "above_valence_edge_in_hse06_ev": 2.37, "below_conduction_edge_in_hse06_ev": 2.82, "above_valence_edge_in_r2scan_ev": 1.56}, {"charges": "+1/0", "above_valence_edge_in_hse06_ev": 4.86, "below_conduction_edge_in_hse06_ev": 0.33, "above_valence_edge_in_r2scan_ev": 3.65}, {"charges": "0/−1", "above_valence_edge_in_hse06_ev": 3.46, "below_conduction_edge_in_hse06_ev": 1.73, "above_valence_edge_in_r2scan_ev": 2.73}, {"charges": "+1/−1", "above_valence_edge_in_hse06_ev": 4.16, "below_conduction_edge_in_hse06_ev": 1.03, "above_valence_edge_in_r2scan_ev": 3.19}], "vertical_levels": [{"from_charge": "+2", "to_charge": "+1", "above_valence_edge_in_hse06_ev": 3.46, "below_conduction_edge_in_hse06_ev": 1.73}, {"from_charge": "+1", "to_charge": "+2", "above_valence_edge_in_hse06_ev": 1.07, "below_conduction_edge_in_hse06_ev": 4.13}, {"from_charge": "0", "to_charge": "+1", "above_valence_edge_in_hse06_ev": 1.38, "below_conduction_edge_in_hse06_ev": 3.81}, {"from_charge": "0", "to_charge": "−1", "above_valence_edge_in_hse06_ev": 5.15, "below_conduction_edge_in_hse06_ev": 0.04}, {"from_charge": "−1", "to_charge": "0", "above_valence_edge_in_hse06_ev": 1.61, "below_conduction_edge_in_hse06_ev": 3.58}], "u_by_charge_in_hse06_ev": {"+1": 2.49, "0": -1.4}, "states_in_hse06": [{"charge": "+2", "unpaired_electrons": 1, "carriers": "on or beside the defect", "lowest_of_the_charges_tried_at_fermi_levels": "below 2.37 eV", "formation_energy_in_r2scan_ev": -3.19, "correction_included_in_hse06_ev": 1.48, "bonds_of_the_added_Cu": "O at 1.93, O at 2.03, O at 2.04, O at 2.06, O at 2.41 Å", "atoms_with_most_spin": [{"atom": "Cu109", "spin": 0.79}], "unpaired_electrons_tried_in_either_method": [1], "starts": {"HSE06": 1, "r²SCAN": 14}, "largest_force_ev_per_angstrom": 0.027, "relaxed_positions_of_atoms_that_moved_over_0.15_angstrom": {"Ge1": [4.47, 6.04, 3.91], "Ge3": [2.28, 4.29, 9.05], "Ge4": [5.15, 1.94, 2.64], "Ge5": [4.31, 5.56, 6.87], "Ge7": [11.39, 9.6, 8.55], "Ge10": [7.19, 5.55, 4.39], "Ge12": [6.88, 3.77, 6.75], "Ge16": [0.18, 2.65, 1.32], "Ge17": [8.84, 4.92, 8.95], "Ge19": [4.78, 8.44, 7.79], "Ge20": [1.61, 6.63, 10.95], "Ge21": [6.39, 8.72, 5.08], "Ge22": [4.28, 7.86, 1.39], "Ge26": [0.51, 1.84, 8.43], "Ge27": [-0.03, 6.59, 1.95], "Ge28": [1.51, 9.24, 0.97], "Ge29": [6.68, 10.08, 9.65], "Ge32": [10.75, 0.02, 6.58], "Ge36": [7.45, 8.58, 0.73], "O37": [3.2, 10.27, 4.15], "O38": [3.11, 3.67, 10.57], "O39": [3.24, 5.13, 2.88], "O41": [9.11, 6.58, 8.53], "O42": [0.81, 5.86, 0.57], "O43": [1.15, 8.28, 10.81], "O44": [11.34, 3.46, 0.25], "O45": [4.94, 0.21, 2.53], "O46": [10.34, 10.38, 7.41], "O47": [8.23, 7.54, 11.09], "O48": [8.12, 8.74, 5.07], "O49": [11.76, 1.55, 2.34], "O50": [7.29, 4.44, 8.3], "O51": [7.93, 4.39, 5.47], "O52": [5.44, 4.49, 6.1], "O53": [0.46, 5.76, 3.43], "O54": [1.72, 3.59, 4.88], "O55": [6.99, -0.06, 9.34], "O56": [3.45, 6.52, 0.46], "O58": [5.71, 2.55, 9.83], "O59": [3.25, 9.25, 1.24], "O60": [0.3, 8.92, 7.97], "O61": [3.52, 4.42, 7.89], "O63": [8.53, 6.3, 3.58], "O64": [5.16, 9.28, 9.26], "O66": [11.38, 1.56, 9.14], "O68": [8.22, 8.8, 2.26], "O69": [6.1, 6.94, 4.96], "O70": [2.1, 1.37, 8.91], "O71": [0.48, 9.98, 4.57], "O72": [5.6, 9.28, 6.5], "O73": [3.51, 6.08, 5.4], "O74": [4.26, 7.55, 3.08], "O76": [5.85, 5.06, 3.37], "O78": [10.01, 3.87, 8.17], "O79": [0.93, 10.84, 0.98], "O81": [6.54, 2.08, 6.99], "O83": [5.17, 6.74, 7.83], "O84": [0.53, 8.24, 2.05], "O85": [8.64, 2.11, 9.73], "O86": [7.19, 10.13, -0.02], "O87": [5.89, 7.78, 0.79], "O89": [5.88, 9.72, 3.74], "O90": [9.05, 0.8, 2.41], "O91": [10.55, 8.34, 3.94], "O92": [9.55, 1.21, 7.06], "O93": [7.24, 1.55, 0.46], "O96": [3.06, 8.3, 7.47], "O97": [8.81, 4.8, 10.68], "O98": [0.85, 3.56, 8.42], "O99": [2.04, 10.87, 6.68], "O100": [1.8, 5.92, 9.42], "O101": [1.54, 3.51, 1.99], "O102": [10.62, 5.99, 1.43], "O104": [10.82, 10.51, 2.32], "O105": [-0.09, 11.09, 9.67], "O107": [8.93, 3.66, 1.77], "O108": [4.04, 2.62, 3.76], "Cu109": [3.48, 4.58, 1.05]}}, {"charge": "+1", "unpaired_electrons": 0, "carriers": "on or beside the defect", "lowest_of_the_charges_tried_at_fermi_levels": "above 2.37 eV and below 4.16 eV", "formation_energy_in_r2scan_ev": -1.63, "correction_included_in_hse06_ev": 0.43, "bonds_of_the_added_Cu": "O at 2.03, O at 2.08, O at 2.09 Å", "unpaired_electrons_tried_in_either_method": [0, 2], "starts": {"HSE06": 2, "r²SCAN": 20}, "largest_force_ev_per_angstrom": 0.026, "relaxed_positions_of_atoms_that_moved_over_0.15_angstrom": {"Ge5": [4.32, 5.68, 6.9], "Ge10": [7.13, 5.62, 4.42], "Ge12": [6.84, 3.83, 6.76], "Ge16": [0.17, 2.63, 1.37], "Ge19": [4.81, 8.5, 7.82], "Ge20": [1.65, 6.55, 11.02], "Ge21": [6.44, 8.78, 5.12], "Ge22": [4.27, 7.94, 1.37], "Ge27": [-0.05, 6.58, 2.0], "Ge28": [1.46, 9.21, 0.97], "Ge36": [7.47, 8.64, 0.73], "O38": [3.03, 3.53, 10.39], "O41": [9.11, 6.58, 8.52], "O42": [0.86, 5.83, 0.69], "O43": [1.11, 8.2, 10.84], "O44": [11.34, 3.45, 0.28], "O46": [10.34, 10.34, 7.38], "O47": [8.21, 7.55, 11.08], "O48": [8.17, 8.81, 5.07], "O49": [11.7, 1.48, 2.34], "O50": [7.27, 4.48, 8.31], "O51": [7.88, 4.43, 5.47], "O52": [5.41, 4.57, 6.13], "O53": [0.32, 5.71, 3.47], "O54": [1.74, 3.65, 4.94], "O55": [7.02, -0.03, 9.29], "O56": [3.53, 6.62, 0.4], "O58": [5.69, 2.55, 9.8], "O59": [3.19, 9.31, 1.28], "O60": [0.29, 8.89, 7.97], "O61": [3.45, 4.55, 7.84], "O63": [8.48, 6.33, 3.58], "O64": [5.17, 9.36, 9.29], "O66": [11.37, 1.58, 9.09], "O68": [8.23, 8.82, 2.26], "O69": [6.15, 7.03, 5.05], "O70": [2.04, 1.28, 8.87], "O71": [0.49, 10.03, 4.5], "O72": [5.65, 9.36, 6.55], "O74": [4.35, 7.64, 3.07], "O76": [5.76, 5.15, 3.42], "O78": [9.98, 3.87, 8.09], "O79": [0.84, 10.8, 0.95], "O83": [5.21, 6.81, 7.89], "O84": [0.49, 8.24, 2.09], "O85": [8.63, 2.15, 9.67], "O86": [7.31, 10.2, -0.04], "O87": [5.88, 7.94, 0.74], "O90": [9.01, 0.79, 2.41], "O92": [9.52, 1.18, 7.03], "O93": [7.29, 1.53, 0.42], "O96": [3.1, 8.33, 7.47], "O97": [8.84, 4.79, 10.66], "O98": [0.86, 3.52, 8.23], "O99": [1.98, 10.86, 6.69], "O100": [1.66, 5.83, 9.48], "O101": [1.49, 3.42, 2.13], "O102": [10.59, 6.02, 1.39], "O104": [10.75, 10.47, 2.28], "O107": [8.92, 3.66, 1.75], "O108": [4.04, 2.66, 3.74], "Cu109": [3.9, 4.71, 1.16]}}, {"charge": "0", "unpaired_electrons": 1, "carriers": "on or beside the defect", "formation_energy_in_r2scan_ev": 2.02, "bonds_of_the_added_Cu": "O at 1.81, O at 2.10, Ge at 2.36 Å", "atoms_with_most_spin": [{"atom": "Cu109", "spin": 0.46}, {"atom": "Ge10", "spin": 0.21, "from_the_added_atom_angstrom": 2.4, "bonds": "O at 1.77, O at 1.81, O at 1.84, Cu at 2.36 Å"}, {"atom": "O51", "spin": 0.15, "from_the_added_atom_angstrom": 1.8, "bonds": "Ge at 1.71, Cu at 1.81 Å"}], "other_minima": [{"uncorrected_energy_over_this_in_hse06_ev": 0.21, "unpaired_electrons": 1}], "unpaired_electrons_tried_in_either_method": [1], "starts": {"HSE06": 2, "r²SCAN": 21}, "largest_force_ev_per_angstrom": 0.036, "relaxed_positions_of_atoms_that_moved_over_0.15_angstrom": {"Ge3": [2.51, 4.29, 8.9], "Ge5": [4.69, 5.57, 6.77], "Ge6": [8.82, 8.38, 3.48], "Ge10": [7.14, 5.8, 3.99], "Ge12": [7.11, 3.6, 6.8], "Ge13": [1.58, 4.49, 3.41], "Ge14": [11.2, 10.02, 3.95], "Ge15": [8.88, 8.03, 9.62], "Ge16": [0.13, 2.61, 1.38], "Ge17": [8.79, 4.89, 9.11], "Ge19": [4.85, 8.48, 7.74], "Ge20": [1.8, 6.51, 10.99], "Ge21": [6.41, 8.81, 5.03], "Ge22": [4.26, 8.01, 1.4], "Ge24": [9.99, 2.25, 8.5], "Ge25": [1.86, 10.99, 5.05], "Ge27": [0.01, 6.52, 1.9], "Ge28": [1.47, 9.16, 0.91], "Ge29": [6.7, 10.18, 9.55], "Ge32": [10.82, 0.03, 6.58], "Ge35": [8.06, 2.06, 1.88], "Ge36": [7.46, 8.9, 0.77], "O38": [3.09, 3.51, 10.35], "O41": [9.05, 6.57, 8.72], "O42": [0.92, 5.78, 0.59], "O43": [1.12, 8.12, 10.81], "O44": [11.26, 3.43, 0.33], "O46": [10.44, 10.3, 7.26], "O47": [8.2, 7.72, 11.19], "O48": [8.14, 8.99, 4.98], "O49": [11.61, 1.54, 2.37], "O50": [7.32, 4.39, 8.35], "O51": [8.51, 3.5, 5.83], "O52": [5.89, 4.58, 6.0], "O53": [0.2, 5.56, 3.36], "O54": [1.69, 3.62, 4.92], "O55": [7.02, 0.03, 9.19], "O56": [3.65, 6.76, 0.33], "O59": [3.17, 9.39, 1.26], "O60": [0.35, 8.85, 8.03], "O61": [3.86, 4.51, 7.85], "O63": [8.17, 6.87, 2.96], "O64": [5.21, 9.34, 9.21], "O68": [8.37, 9.42, 2.15], "O69": [6.21, 7.07, 4.93], "O71": [0.52, 9.98, 4.64], "O72": [5.62, 9.39, 6.46], "O73": [3.69, 6.07, 5.43], "O74": [4.19, 7.71, 3.1], "O76": [5.67, 5.29, 3.14], "O78": [10.1, 3.99, 8.36], "O81": [6.42, 2.05, 7.23], "O83": [5.39, 6.84, 7.75], "O84": [0.54, 8.17, 2.06], "O86": [7.21, 10.36, -0.13], "O87": [5.93, 8.13, 0.95], "O90": [9.0, 0.73, 2.48], "O91": [10.5, 8.43, 3.92], "O92": [9.65, 1.19, 7.14], "O93": [7.43, 1.53, 0.39], "O96": [3.12, 8.32, 7.48], "O97": [8.64, 4.69, 10.85], "O98": [1.18, 3.54, 8.06], "O99": [1.98, 10.86, 6.78], "O100": [1.89, 5.84, 9.41], "O101": [1.49, 3.31, 2.13], "O102": [10.62, 6.04, 1.31], "O104": [10.96, 10.53, 2.32], "O106": [10.42, 11.35, 4.79], "O107": [8.97, 3.63, 2.04], "Cu109": [8.6, 3.95, 4.08]}}, {"charge": "−1", "unpaired_electrons": 0, "carriers": "on or beside the defect", "lowest_of_the_charges_tried_at_fermi_levels": "above 4.16 eV", "formation_energy_in_r2scan_ev": 4.75, "correction_included_in_hse06_ev": 0.06, "bonds_of_the_added_Cu": "O at 1.90, Ge at 2.24 Å", "unpaired_electrons_tried_in_either_method": [0], "starts": {"HSE06": 1, "r²SCAN": 25}, "largest_force_ev_per_angstrom": 0.049, "relaxed_positions_of_atoms_that_moved_over_0.15_angstrom": {"Ge2": [3.1, 0.09, 9.25], "Ge3": [2.44, 4.26, 8.89], "Ge4": [5.12, 1.94, 2.68], "Ge5": [4.66, 5.5, 6.79], "Ge6": [8.84, 8.35, 3.48], "Ge8": [4.87, 1.08, 6.85], "Ge9": [4.19, 2.37, 10.95], "Ge10": [7.34, 5.75, 4.05], "Ge11": [1.86, 9.46, 7.9], "Ge12": [6.91, 3.53, 7.25], "Ge13": [1.72, 4.46, 3.29], "Ge14": [11.29, 9.94, 3.79], "Ge15": [8.83, 8.1, 9.67], "Ge16": [0.14, 2.61, 1.27], "Ge17": [8.75, 4.98, 9.17], "Ge18": [4.82, 11.07, 4.05], "Ge19": [4.82, 8.45, 7.77], "Ge20": [1.83, 6.52, 10.96], "Ge21": [6.47, 8.72, 5.11], "Ge22": [4.24, 7.99, 1.43], "Ge23": [-0.19, 11.8, -0.27], "Ge24": [9.68, 2.38, 8.03], "Ge25": [1.85, 10.92, 5.03], "Ge26": [0.45, 1.96, 8.26], "Ge27": [0.06, 6.53, 1.89], "Ge28": [1.46, 9.19, 0.85], "Ge29": [6.58, 10.19, 9.65], "Ge31": [7.07, 1.56, 10.07], "Ge33": [2.75, 2.2, 4.9], "Ge35": [8.16, 2.11, 1.9], "Ge36": [7.43, 8.92, 0.86], "O37": [3.38, 10.26, 4.56], "O38": [2.99, 3.49, 10.37], "O39": [3.2, 5.17, 2.84], "O40": [0.77, 1.55, 0.04], "O41": [8.94, 6.66, 8.74], "O42": [0.97, 5.8, 0.58], "O43": [1.16, 8.13, 10.77], "O44": [11.32, 3.49, 0.27], "O45": [4.9, 0.2, 2.71], "O46": [10.52, 10.12, 7.07], "O47": [8.2, 7.79, 11.26], "O48": [8.2, 8.86, 5.04], "O49": [11.68, 1.5, 2.27], "O50": [7.13, 4.59, 8.61], "O51": [8.48, 3.09, 6.62], "O52": [5.91, 4.44, 6.16], "O53": [0.44, 5.64, 3.34], "O54": [1.67, 3.55, 4.79], "O55": [6.76, 0.04, 9.29], "O56": [3.68, 6.78, 0.3], "O57": [4.3, -0.09, 7.99], "O58": [5.71, 2.66, 10.16], "O59": [3.14, 9.37, 1.32], "O61": [3.8, 4.43, 7.85], "O62": [5.57, 0.37, 5.43], "O63": [8.14, 6.89, 2.89], "O64": [5.14, 9.27, 9.27], "O65": [1.95, 0.71, 4.46], "O66": [11.25, 1.88, 8.8], "O68": [8.35, 9.47, 2.22], "O69": [6.2, 7.01, 4.92], "O71": [0.64, 9.88, 4.35], "O72": [5.71, 9.33, 6.55], "O73": [3.74, 5.94, 5.39], "O74": [4.16, 7.61, 3.12], "O75": [10.47, 8.71, 9.71], "O76": [5.87, 5.2, 3.2], "O78": [10.04, 4.13, 8.38], "O79": [0.82, 10.77, 0.71], "O80": [4.58, 2.72, 1.25], "O81": [6.09, 2.04, 7.59], "O83": [5.3, 6.79, 7.78], "O84": [0.5, 8.22, 1.98], "O85": [8.46, 2.24, 9.31], "O86": [7.08, 10.37, -0.04], "O87": [5.91, 8.12, 1.03], "O90": [9.06, 0.76, 2.55], "O92": [9.56, 0.91, 7.0], "O93": [7.75, 1.48, 0.35], "O94": [7.88, 9.32, 8.85], "O95": [2.33, 10.28, 9.37], "O96": [3.1, 8.35, 7.43], "O97": [8.67, 4.79, 10.9], "O98": [1.1, 3.57, 8.03], "O99": [1.66, 10.77, 6.75], "O100": [1.91, 5.84, 9.38], "O101": [1.52, 3.3, 2.0], "O102": [10.68, 6.02, 1.38], "O103": [3.39, 1.97, 6.5], "O104": [10.98, 10.48, 2.18], "O105": [-0.38, 11.18, 9.47], "O106": [10.55, 11.26, 4.66], "O107": [9.04, 3.62, 1.96], "O108": [4.15, 2.61, 3.95], "Cu109": [8.63, 4.32, 5.19]}}]}